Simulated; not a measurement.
{"formula": "Rh17S15", "space_group": "Pm-3m", "property": "band gap", "method": {"name": "HSE06, without phonons or spin–orbit coupling", "program": "dft", "known_error": "In our tests HSE06 closed several narrow gaps, of up to 0.3 eV, and an optical one of 0.75 eV. A zero can also be false where the real crystal has a lower symmetry."}, "notes": ["The calculation keeps the crystal's symmetry, so it could miss a gap that needs orbitals or charges to order, or atoms to pair."], "values": {"band_gap_eV": 0.0}, "measured": ["Measured: band gap 0 eV (a metal, no gap)."], "structure": {"cell": {"a": 9.944}, "sites": [["Rh", "1a", 0, 0, 0], ["Rh", "3c", 0, 0.5, 0.5], ["Rh", "6f", 0.2602, 0.5, 0.5], ["Rh", "24m", 0.1432, 0.1432, 0.3573], ["S", "6e", 0.237, 0, 0], ["S", "12i", 0, 0.3302, 0.3302], ["S", "12j", 0.5, 0.2704, 0.2704]], "relaxed_in": "r²SCAN", "starting_structure": "a calculated one from the Materials Project"}, "ground_state": {"method": "r²SCAN", "program": "dft", "energy_above_hull_meV_per_atom": 0, "band_gap_eV": 0.0, "magnetic_order": "none"}, "run_times": {"this_property": ["HSE06 single point with band energies (64 atoms, 4 k-points, bands at 5 k-points): 62 s on 32 vCPUs (AMD EPYC).", "HSE06 single point (64 atoms, 4 k-points): 4.1 min on 16 vCPUs (Intel Xeon).", "Together these used 99 vCPU-minutes."]}}